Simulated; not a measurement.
{"formula": "Ba2(OH)2ICl", "space_group": "P3m1", "property": "spin–orbit splittings at the band edges", "method": {"name": "r²SCAN with spin–orbit coupling", "program": "dft", "known_error": "In our tests on 11 semiconductors with no atom heavier than tellurium, r²SCAN's split-off energies were typically 5% under the measured ones (in Carrier and Wei, arXiv:cond-mat/0403409), while its gaps are usually too narrow, and its spin splittings have had only one test against measurement (Sakano et al., arXiv:1205.3005)."}, "notes": ["The bands, and so the gap, were made self-consistent with spin–orbit coupling, with no atom moved.", "The remaining notes are on the crystal's structure and ground state.", "The gap in r²SCAN is typically 20 to 30% too narrow, by our tests.", "With spin–orbit coupling a gap in r²SCAN is usually too narrow, so it needn't be nearer the real one than the gap without."], "values": {"r²SCAN_gap_without_the_coupling_eV": 4.13, "r²SCAN_gap_with_the_coupling_eV": 3.81, "valence_top_at": "A", "conduction_bottom_at": "Γ", "valence_spin_splitting_meV": 0, "valence_spin_splitting_coefficient_α_eV_Å": "under 0.05", "conduction_spin_splitting_meV": 0, "conduction_spin_splitting_coefficient_α_eV_Å": "under 0.05"}, "structure": {"cell": {"a": 4.493, "c": 11.108}, "sites": [["Ba", "1a", 0, 0, 0], ["Ba", "1b", "1/3", "2/3", 0.4606], ["O", "1c", "2/3", "1/3", 0.4026], ["O", "1c", "2/3", "1/3", 0.9416], ["H", "1c", "2/3", "1/3", 0.3156], ["H", "1c", "2/3", "1/3", 0.8544], ["I", "1a", 0, 0, 0.6792], ["Cl", "1b", "1/3", "2/3", 0.174]], "relaxed_in": "r²SCAN", "starting_structure": "a calculated one from the Open Quantum Materials Database"}, "ground_state": {"method": "r²SCAN", "program": "dft", "energy_above_hull_meV_per_atom": 25, "magnetic_order": "none"}, "notes_on_the_results": {"notes": ["Without the coupling, neither edge is a threefold level that lies clear of the other bands, so no split-off energy is given.", "Spins at the valence edge: the band's two branches lie within 1 meV of each other. Near A they have no splitting that is linear in k, or one with a coefficient under 0.05 eV Å.", "Spins at the conduction edge: the band's two branches lie within 1 meV of each other. Near Γ they have no splitting that is linear in k, or one with a coefficient under 0.05 eV Å. The fit gives about 0.015, which is too small to be resolved here."]}, "run_times": {"this_property": ["r²SCAN+SOC single point with band energies (8 atoms, 50 k-points, with a search for the band edges over many further k-points): 18 s on 16 vCPUs (Intel Xeon)."]}}